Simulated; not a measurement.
{"formula": "AgMn2Cl6", "space_group": "P-31m", "property": "band gap", "method": {"name": "HSE06, without phonons or spin–orbit coupling", "program": "dft", "known_error": "In our tests HSE06 and r²SCAN disagreed on which magnets are half-metals, as on Co₂MnSi and Co₂FeSi, and we have no test of one spin's gap against measurement."}, "notes": ["HSE06 exaggerates a metal's splitting of the spins, and can make a half-metal of one that really has no such gap, or no moments.", "The calculation keeps the crystal's symmetry, so it could miss a gap that needs orbitals or charges to order, or atoms to pair.", "The remaining notes are on the crystal's structure and ground state.", "r²SCAN+U can choose the wrong magnetic order, or give one to a crystal that really has none."], "caution": "The crystal's structure or ground state is in some doubt; see the notes after the results.", "values": {"band_gap_eV": 0.0, "gap_of_one_spin_eV": 4.97, "sizes_of_the_largest_moments_within_atomic_spheres_μB": {"Mn": 4.36, "Ag": 0.19}}, "structure": {"cell": {"a": 6.326, "c": 5.848}, "sites": [["Ag", "1a", 0, 0, 0], ["Mn", "2d", "1/3", "2/3", 0.5], ["Cl", "6k", 0.3464, 0, 0.2609]], "relaxed_in": "r²SCAN+U (U = 1.7 eV on Mn)", "starting_structure": "a calculated one from the Alexandria database"}, "ground_state": {"method": "r²SCAN+U", "program": "dft", "energy_above_hull_meV_per_atom": 13, "band_gap_eV": 0.0, "magnetic_order": "ferromagnetic"}, "notes_on_the_results": {"notes": ["It is a half-metal in HSE06: the minority spin has a gap of 4.97 eV, with the Fermi level about 1.0 eV above the gap's lower edge.", "In r²SCAN+U it is a half-metal too.", "The remaining notes are on the crystal's structure and ground state.", "The Mn ions lie on a symmetry axis and, by a rough count from the net moment, may have their d level partly filled. Uniform strains that split it led to no clearly lower state, but no run started from a Jahn–Teller distortion that alternates from ion to ion. So r²SCAN+U could have missed a gap that needs such a distortion, or an order of the orbitals or charges.", "The crystal comes out as a metal with its U, which suits insulators: a U favours moments, and an order of charges or orbitals that would open a gap can be missed."]}, "run_times": {"this_property": ["HSE06 single point with band energies, 2 runs (9 atoms, 96 k-points, bands at 7 k-points, spin-polarised): 61 to 78 s each on 16 vCPUs (Intel Xeon).", "PBEsol+U single point, 2 runs (9 atoms, 3×3×3 k-mesh, spin-polarised): 5 to 6 s each on 4 vCPUs (Intel Xeon).", "PBEsol+U search for the lowest filling of the orbitals (9 atoms, 3×3×3 k-mesh, spin-polarised, light settings): 4 s on 4 vCPUs (Intel Xeon).", "Together these used 38 vCPU-minutes."]}}